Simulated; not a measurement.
{"formula": "Cu2P3O9", "space_group": "Cmcm", "property": "dielectric response", "method": {"name": "PBEsol+U (U = 7 eV on Cu) perturbation theory, at 0 K", "program": "dft", "known_error": "In our tests of PBEsol on magnetic insulators, nearly all with a U, the electronic permittivity was typically 17% above the measured one (17 crystals, whose mean errors ran from 5 to 40%), and the static one typically 15% off, mostly too high, and at worst by about 43% (19, many measured at room temperature)."}, "notes": ["HSE06, or a U, can also open a gap in a crystal that is really a metal, and an insulator's response then doesn't apply to it.", "The remaining notes are on the crystal's structure and ground state.", "r²SCAN binds monovalent Cu in oxides too weakly against divalent Cu and the metal, by about 0.1 eV for each Cu atom in our test against measurement. So it makes Cu₂O unstable against CuO and Cu, though the real one is stable.", "Without a U, r²SCAN can turn an insulating oxide or halide with moments into a metal.", "r²SCAN can give a metal moments that are too large, or that the real one lacks, and can choose the wrong order."], "caution": "Some of these results are doubtful; see the notes after them.", "structure": {"cell": {"a": 10.405, "b": 7.04, "c": 9.443}, "sites": [["Cu", "8e", 0.16, 0, 0], ["P", "4c", 0, 0.213, 0.25], ["P", "8g", 0.1417, 0.5773, 0.25], ["O", "4c", 0, 0.6645, 0.25], ["O", "8f", 0, 0.0984, 0.1148], ["O", "8g", 0.1174, 0.3528, 0.25], ["O", "16h", 0.2043, 0.3704, 0.6138]], "relaxed_in": "r²SCAN", "starting_structure": "a calculated one from the Alexandria database"}, "values": {"static_permittivity": null, "electronic_permittivity": null, "ionic_permittivity": null, "refractive_index": null, "principal_refractive_indices": null, "birefringence": null, "reflectance_below_the_gap": null, "electronic_polarisability_Å3_per_formula_unit": null, "static_permittivity_tensor": null, "electronic_permittivity_tensor": null, "born_charges_e": null, "infrared_active_frequencies_cm-1": null, "permittivity_that_each_adds": null, "other_optical_frequencies_cm-1": null, "highest_polar_longitudinal_frequency_cm-1": null}, "ground_state": {"method": "r²SCAN", "program": "dft", "energy_above_hull_meV_per_atom": 60, "magnetic_order": "ferromagnetic", "kind_of_order_is_decided_in_this_method": false}, "notes_on_the_results": {"notes": ["No permittivity is given. In r²SCAN the gap is under 0.3 eV, so the crystal was relaxed again in PBEsol+U, with a U of 7 eV on Cu. These results are for that crystal, and the structure that is given is the one from which it began. The new cell is 1.0% larger. In PBEsol+U the crystal has no gap, so it screens a steady field completely.", "The crystal has no gap in r²SCAN, and a separate run found one of 0.10 eV in HSE06.", "The remaining notes are on the crystal's structure and ground state.", "The crystal's relaxation began in space group P6_3/mcm with 28 atoms in the primitive cell, and didn't keep that symmetry.", "The magnetic order is undecided, since the lowest states are too close to rank with confidence.", "The ground state's Fermi level lies about 0.3 eV above a gap of about 0.7 eV, with 2 electrons between them for every 28 atoms, and about 0.4 eV below a gap of about 1.8 eV, with 2 holes between them for every 28 atoms."]}, "run_times": {"this_property": ["PBEsol+U single point, 4 runs (spin-polarised): from 18 s (56 atoms, 16 k-points) to 77 s (56 atoms, 144 k-points) on 16 vCPUs (Intel Xeon), summing to 2.8 min.", "PBEsol+U search for the lowest filling of the orbitals (56 atoms, 4 k-points, spin-polarised, light settings): 22 min on 4 vCPUs (Intel Xeon).", "PBEsol+U relaxation (56 atoms, 60 k-points, spin-polarised, 7 steps): 83 s on 16 vCPUs (Intel Xeon).", "PBEsol+U single point with band energies, 2 runs (28 atoms, 288 k-points, spin-polarised): 68 s (bands at 178 k-points) and 72 s (bands at 54 k-points) on 16 vCPUs (Intel Xeon).", "Together these used 3.2 vCPU-hours."]}}